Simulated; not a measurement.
{"formula": "ThO2", "space_group": "Fm-3m", "property": "relaxed structure and ground state", "method": {"name": "rev-vdW-DF2", "program": "VASP 6.6.1", "in_general": "The crystal is relaxed with density functional theory in VASP, a plane-wave PAW code, using rev-vdW-DF2, a nonlocal van der Waals functional, with spin. DFT starts from a learned potential's guess (PET-MAD or PET-OMat) where that lies near the starting structure, and from the starting structure too where the guess goes far. A few collinear magnetic orders are tried wherever a moment survives, and the relaxation keeps the starting symmetry unless such an order lowers it. All this is at 0 K, for perfectly ordered crystals, without zero-point energy, spin–orbit coupling or a Hubbard U. VASP gives the energies, forces and stresses, and our own optimiser moves the atoms and the cell, with the stress corrected for the finite cutoff."}, "notes": ["Thorium has no stable isotope, so this crystal is radioactive."], "structure": {"cell": {"a": 5.599}, "sites": [["Th", "4a", 0, 0, 0], ["O", "8c", 0.25, 0.25, 0.25]], "relaxed_in": "rev-vdW-DF2", "starting_structure": "a measured one from the Crystallography Open Database", "before_relaxation": {"space_group": "Fm-3m", "cell": {"a": 5.592}, "sites": [["Th", "4a", 0, 0, 0], ["O", "8c", 0.25, 0.25, 0.25]]}}, "values": {"volume_Å3_per_atom": 14.63, "density_g_per_cm3": 9.99, "formation_energy_eV_per_atom": -4.076, "band_gap_eV": 4.41, "least_direct_gap_eV": 4.49, "magnetic_order": "none"}, "measured": ["Measured at an unlisted temperature: a = 5.592 Å (Hund and Dürrwächter, Zeitschrift für anorganische und allgemeine Chemie 265, 67, 1951; COD 1541590). The relaxed volume is 0.4% larger."], "notes_on_the_results": {"notes": ["Relaxed ThO₂: space group Fm-3m, 3 atoms in the primitive cell, 14.63 Å³ per atom, 9.99 g/cm³", "Neighbours: Th has 8 O at 2.42 Å [ThO₈ cube]. O has 4 Th at 2.42 Å. The shortest Th–Th distance is 3.96 Å.", "Formation energy: −4.076 eV per atom, from fcc Th (space group Fm-3m) and O₂ molecules.", "Magnetism: no moments survive from a start with parallel spins.", "Band gap (rev-vdW-DF2): 4.41 eV, indirect, from a point near k = (0.53, 0.53, 0) to a point near k = (0.66, 0.66, 0). At their nearest, the two edges' k-points lie 0.22 Å⁻¹ apart. The least direct gap is 4.49 eV, at a point near k = (0.6, 0.6, 0). Here k is in the reciprocal axes of the conventional cell."]}, "run_times": {"this_calculation": ["VASP, rev-vdW-DF2 single point, 2 runs (3 atoms): 19 s (432 k-points) and 21 s (5×5×5 k-mesh, spin-polarised, light settings) on 16 vCPUs.", "The learned potential PET-OMat, finite-difference Hessian to precondition DFT's relaxation (3 atoms): 8 s on 4 vCPUs (Intel Xeon).", "VASP, rev-vdW-DF2 relaxation (3 atoms, 5×5×5 k-mesh, 3 steps): 22 s on 16 vCPUs (AMD EPYC).", "VASP, rev-vdW-DF2 single point with band energies (3 atoms, 6×6×6 k-mesh, bands at 120 k-points): 30 s on 16 vCPUs (AMD EPYC).", "Together these used 25 vCPU-minutes."]}}